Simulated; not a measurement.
{"formula": "Pd6PtAu5", "space_group": "Immm", "property": "plasma frequency and Fermi velocity", "method": {"name": "r²SCAN", "program": "The DFT code and BoltzTraP2 26.3.1", "known_error": "In our tests on 28 metals, its plasma frequencies missed the measured ones by 13% in the median and were mostly too high, most of all in the magnets Fe and FeSn, at 1.7 and 2.6 times the measured."}, "notes": ["The sums over the Fermi surface are at 300 K, without spin–orbit coupling. The plasma frequency is Drude's, unscreened. All electrons are taken to have one mean free path λ, which isn't calculated. Correlations that make electrons heavier are left out."], "caution": "Some of these results are doubtful; see the notes after them.", "values": {"plasma_frequency_eV": 4.43, "rms_fermi_velocity_1e5_m_per_s": 3.6, "resistivity_times_mean_free_path_1e-16_ohm_m2": 11.4, "lowest_plasma_frequency_eV": 4.23, "highest_plasma_frequency_eV": 4.68, "resistivity_times_mean_free_path_along_best_axis_1e-16_ohm_m2": 10.4, "resistivity_times_mean_free_path_along_worst_axis_1e-16_ohm_m2": 12.2}, "structure": {"cell": {"a": 4, "b": 7.93, "c": 12.088}, "sites": [["Pd", "4g", 0, 0.2451, 0], ["Pd", "8l", 0, 0.2518, 0.3342], ["Pt", "2b", 0, 0.5, 0.5], ["Au", "2c", 0.5, 0.5, 0], ["Au", "4i", 0, 0, 0.1664], ["Au", "4j", 0.5, 0, 0.334]], "relaxed_in": "r²SCAN", "starting_structure": "a calculated one from the Alexandria database"}, "ground_state": {"method": "r²SCAN", "program": "dft", "energy_above_hull_meV_per_atom": 30, "magnetic_order": "none"}, "notes_on_the_results": {"notes": ["The plasma frequency is 4.68 eV along a, 4.37 along c and 4.23 along b, with a root mean square of 4.43. On their own k-mesh, these sums have 0.93 states per eV and atom at the Fermi level.", "The resistivity times λ is 10.4 × 10⁻¹⁶ Ω m² along a, 11.7 along c and 12.2 along b, with a harmonic mean of 11.4.", "A check of the slopes at some points suggests that the interpolation makes the plasma frequency about 4% too low."]}, "run_times": {"this_property": ["r²SCAN single point with band energies, 28 runs (12 atoms, 288 k-points): from 7 s (bands at 76 k-points) to 2.1 min (bands at 690 k-points) on 16 vCPUs, summing to 21 min.", "BoltzTraP2, band interpolation and Boltzmann transport, 4 runs (12 atoms): from 8 s (12 bands, 76 irreducible k-points) to 17 s (12 bands, 1,258 irreducible k-points) on 4 vCPUs (AMD EPYC), summing to 44 s.", "BoltzTraP2, band interpolation and Boltzmann transport, 2 runs (12 atoms, 12 bands): 47 s (3,449 irreducible k-points) and 5.8 min (9,837 irreducible k-points) on 32 vCPUs (Intel Xeon).", "Together these used 9.2 vCPU-hours."]}}